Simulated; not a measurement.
{"formula": "Hf3MoC4", "space_group": "R-3m", "property": "surface energy and work function", "of": {"face": "(0 1 -1 2)", "termination": "half a plane of C, with half a plane of Hf at 0.68 Å, half a plane of C at 1.37 Å and HfMo at 2.05 Å beneath it as cut"}, "method": {"name": "r²SCAN on a slab", "program": "dft", "known_error": "In our r²SCAN tests, work functions were 0.2 eV too low on average and up to 0.7 (37 faces of 16 crystals), and five elements' mean surface energies within 21% of measurement; compounds' are untested."}, "notes": ["The surface stress is rough: in our test on one face of a metal, it went from 0.8 to 1.9 N/m with the mesh and the thickness.", "The cut isn't flat, but goes round some atoms.", "The slab is bare and stoichiometric. A learned potential (PET-OMat) chose its cut and starting positions, from which r²SCAN relaxed it. A reconstruction may have been missed, and no other thickness was tried.", "The values leave out spin–orbit coupling."], "values": {"surface_energy_J_per_m2": 2.66, "work_function_eV": 4.36, "tensile_surface_stress_averaged_over_directions_N_per_m": 0.6, "outer_atoms_move_out_from_slab_middle_A": {"C": -0.42}}, "structure": {"cell": {"a": 3.229, "c": 31.555}, "sites": [["Hf", "3a", 0, 0, 0], ["Hf", "6c", 0, 0, 0.2477], ["Mo", "3b", 0, 0, 0.5], ["C", "6c", 0, 0, 0.1281], ["C", "6c", 0, 0, 0.3762]], "relaxed_in": "r²SCAN", "starting_structure": "a calculated one, made by putting other elements into a structure from the Materials Project or the Crystallography Open Database and relaxing it with the learned potential PET-OMat", "slab": {"atoms": 32, "thickness_A": 11.0, "surface_cell": {"a": 3.23, "b": 10.68, "gamma": 90.0}}}, "ground_state": {"method": "r²SCAN", "program": "dft", "energy_above_hull_meV_per_atom": 64, "magnetic_order": "none"}, "notes_on_the_results": {"notes": ["The cut breaks 29.0 Hf–Hf (3.23 to 3.28 Å), 17.4 Hf–C (2.30 Å), 11.6 Mo–C (2.23 Å), 5.8 Hf–Mo (3.16 Å) and 5.8 Mo–Mo (3.23 Å) bonds per nm², for the two new faces together."]}, "run_times": {"this_property": ["The learned potential PET-OMat, first guess at the structure, which DFT may not use (8 atoms): 10 s on 4 vCPUs (AMD EPYC).", "The learned potential PET-OMat, screening and relaxations of candidate slabs, 3 runs (at most 112 atoms): from 24 s (1 face) to 3.3 min (14 faces) on 16 vCPUs (AMD EPYC), summing to 4.7 min.", "r²SCAN relaxation in a fixed cell, 3 runs (cell with vacuum): from 22 s (16 atoms, 84 k-points, 5 steps) to 94 s (32 atoms, 48 k-points, 7 steps) on 16 vCPUs (AMD EPYC), summing to 2.7 min.", "r²SCAN single point, 6 runs: from 24 s (16 atoms, 170 k-points, cell with vacuum) to 86 s (16 atoms, 1,190 k-points) on 16 vCPUs (AMD EPYC), summing to 5.3 min.", "Together these used 3.4 vCPU-hours.", "These runs were for 3 cuts of its faces together."]}}